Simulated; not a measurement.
{"formula": "LiSc2I6", "space_group": "P-1", "property": "one free layer's structure and bands, and the energy to peel it off the crystal", "method": {"name": "r²SCAN+rVV10, with HSE06 for the gap that is marked so", "program": "dft", "known_error": "Layers with moments or a Hubbard U are all but untested against measurement, and in our tests of r²SCAN+rVV10 on others its exfoliation energies lay within the wide scatter of measurements for three crystals and 35% under the one measurement for a fourth, the gaps of 11 monolayers were on average a fifth narrower than tunnelling spectra give on a substrate (which itself narrows them), and the ionisation energies of three dichalcogenides were within 0.15 eV of the usual values on a substrate, so that with the narrow gaps their affinities came out 0.4 to 0.6 eV too large, while wide-gap BN's ionisation energy was 1.5 eV too small. Those tests were all without HSE06."}, "notes": ["The gap is called direct or indirect in the zone of the layer's magnetic cell.", "Here k is in the reciprocal vectors of the layer's cell.", "The layer's other figures leave out spin–orbit coupling.", "The free layer keeps the order of spins that it has within the crystal, and no other was tried.", "The shortest contact between the crystal's layers is I–I.", "The layer was relaxed with about 14 Å of vacuum between its images, keeping its symmetry, and wasn't tested for distortions or unstable vibrations. Its cell is converged to about 0.3% by its stress, with any steps made between relaxations in fixed cells.", "The space group and the ground state are the bulk crystal's, as are the sizes of the errors in the later notes, though their warnings about the method hold for the layer too.", "The remaining notes are on the crystal's structure and ground state.", "Without a U, the gap in r²SCAN+rVV10 of a compound with moments on an open d shell can be several times too narrow.", "r²SCAN+rVV10 can choose the wrong magnetic order, or give one to a crystal that really has none."], "caution": "Some of these results are doubtful; see the notes after them.", "structure": {"free_layer": {"layer_group_in_its_standard_setting": "p-1", "cell": {"a": 12.527, "b": 14.94, "gamma": 107.76}, "columns": ["element", "x", "y", "height_Å", "moment_within_its_sphere_μB"], "atoms": [["Li", 0.1185, 0.1275, -0.047, 0.0], ["Li", 0.6185, 0.6275, -0.047, 0.0], ["Li", 0.3815, 0.3725, 0.047, 0.0], ["Li", 0.8815, 0.8725, 0.047, 0.0], ["Sc", 0.2885, 0.6124, -0.043, 0.34], ["Sc", 0.7885, 0.1124, -0.043, -0.34], ["Sc", 0.0599, 0.3793, -0.038, 0.34], ["Sc", 0.5599, 0.8793, -0.038, -0.34], ["Sc", 0.4401, 0.1207, 0.038, -0.34], ["Sc", 0.9401, 0.6207, 0.038, 0.34], ["Sc", 0.2115, 0.8876, 0.043, -0.34], ["Sc", 0.7115, 0.3876, 0.043, 0.34], ["I", 0.2373, 0.4587, -1.907, 0.0], ["I", 0.7373, 0.9587, -1.907, 0.0], ["I", 0.4805, 0.7114, -1.749, 0.0], ["I", 0.9805, 0.2114, -1.749, 0.0], ["I", 0.4071, 0.9576, -1.717, 0.01], ["I", 0.9071, 0.4576, -1.717, -0.01], ["I", 0.321, 0.2054, -1.662, 0.01], ["I", 0.821, 0.7054, -1.662, -0.01], ["I", 0.0754, 0.9567, -1.659, 0.01], ["I", 0.5754, 0.4567, -1.659, -0.01], ["I", 0.1495, 0.7077, -1.595, 0.0], ["I", 0.6495, 0.2077, -1.595, 0.0], ["I", 0.3505, 0.7923, 1.595, 0.0], ["I", 0.8505, 0.2923, 1.595, 0.0], ["I", 0.4246, 0.5433, 1.659, -0.01], ["I", 0.9246, 0.0433, 1.659, 0.01], ["I", 0.179, 0.2946, 1.662, -0.01], ["I", 0.679, 0.7946, 1.662, 0.01], ["I", 0.0929, 0.5424, 1.717, -0.01], ["I", 0.5929, 0.0424, 1.717, 0.01], ["I", 0.0195, 0.7886, 1.749, 0.0], ["I", 0.5195, 0.2886, 1.749, 0.0], ["I", 0.2627, 0.0413, 1.907, 0.0], ["I", 0.7627, 0.5413, 1.907, 0.0]], "relaxed_in": "r²SCAN+rVV10"}, "bulk_crystal": {"cell": {"a": 7.373, "b": 8.151, "c": 11.091, "alpha": 79.44, "beta": 77.43, "gamma": 73.9}, "sites": [["Li", "2i", 0.0053, 0.2516, 0.4918], ["Sc", "2i", 0.0013, 0.0614, 0.1806], ["Sc", "2i", 0.0024, 0.5976, 0.1759], ["I", "2i", 0.2313, 0.5909, 0.9169], ["I", "2i", 0.2402, 0.4151, 0.59], ["I", "2i", 0.2424, 0.9196, 0.5874], ["I", "2i", 0.2466, 0.0801, 0.9227], ["I", "2i", 0.2479, 0.2528, 0.2415], ["I", "2i", 0.2675, 0.7443, 0.2491]], "relaxed_in": "r²SCAN+rVV10", "starting_structure": "a calculated one from the Alexandria database"}}, "values": {"exfoliation_energy_meV_per_Å2": 12.3, "exfoliation_energy_meV_per_atom": 61, "exfoliation_energy_from_a_better_stacking_meV_per_Å2": 12.7, "layer_band_gap_eV": 0.57, "layer_gap_is_direct": null, "layer_least_direct_gap_eV": 0.6, "layer_least_direct_gap_at": "k = (0, 0.5)", "layer_band_gap_hse06_eV": 1.24, "layer_band_gap_with_spin_orbit_eV": 0.57, "layer_ionisation_energy_eV": 4.34, "layer_electron_affinity_eV": 3.77, "layer_magnetic_order": "antiferromagnetic", "layer_thickness_between_outermost_nuclei_Å": 3.81, "layer_strain_when_freed_percent": {"least": 0.0, "greatest": 0.2}, "layer_spacing_in_the_crystal_Å": 6.97, "shortest_contact_between_layers_Å": 4.17}, "ground_state": {"method": "r²SCAN+rVV10", "program": "dft", "energy_above_hull_meV_per_atom": 17, "magnetic_order": "antiferromagnetic"}, "notes_on_the_results": {"notes": ["By an estimate from runs of rigid layers, the crystal would gain 0.4 meV/Å² by sliding its layers to another stacking.", "The layer's gap comes out indirect, with its valence top at k = (0.5, 0) and its conduction bottom at Γ, but by under 0.1 eV, too little for the method to settle.", "In HSE06, by the DFT code, at the same positions and without spin–orbit coupling, the layer's gap is 1.24 eV. The crystal's gap in HSE06 is 1.08 eV.", "In the DFT code's r²SCAN+rVV10, the layer's gap is 0.57 eV with spin–orbit coupling and 0.57 eV without. The run with the coupling was started with the spins along the layer's normal.", "The cell given is the layer's magnetic one, with 2 times the area of its chemical cell.", "Another pattern of opposed spins may be lower in the crystal.", "The remaining notes are on the crystal's structure and ground state.", "The crystal's relaxation began in space group C2/m with 9 atoms in the primitive cell, and didn't keep that symmetry.", "The crystal lies 17 meV per atom above another structure of this formula, one built by analogy with a form of NaSc₂I₆, in space group P31c.", "The pattern of the opposed spins is in doubt, since the order that was lowest in rougher runs seems to lack a change of structure by which the ground state gained.", "The ground state's band edges weren't searched for again with spin–orbit coupling, so its gap with that may be too wide."]}, "run_times": {"this_property": ["r²SCAN+rVV10 single point, 9 runs (36 atoms, spin-polarised): from 45 s to 2.1 min (both of those: 54 k-points) on 16 vCPUs, summing to 12 min.", "r²SCAN+rVV10 relaxation in a fixed cell, 5 runs (36 atoms, 9 k-points, spin-polarised, cell with vacuum): from 1.9 min to 4.3 min (both of those: 5 steps) on 16 vCPUs (Intel Xeon), summing to 15 min.", "r²SCAN+rVV10 single point with band energies, 5 runs (36 atoms, spin-polarised, cell with vacuum): from 2.0 min (4 k-points, bands at 11 k-points) to 10 min (9 k-points, bands at 71 k-points) on 16 vCPUs, summing to 27 min.", "HSE06 single point with band energies, 2 runs (36 atoms, bands at 3 k-points, spin-polarised): 2.6 min (4 k-points) and 4.3 min (2 k-points, cell with vacuum) on 32 vCPUs (Intel Xeon).", "r²SCAN+rVV10+SOC single point with band energies (36 atoms, 4 k-points, bands at 11 k-points, cell with vacuum): 6.2 min on 16 vCPUs (Intel Xeon).", "Together these used 20 vCPU-hours."]}}